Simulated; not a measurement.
{"formula": "Ti2P", "space_group": "I4/mmm", "property": "electric field gradients and quadrupole couplings", "method": {"name": "r²SCAN", "program": "dft", "known_error": "In our tests on 74 crystals, 83 quadrupole couplings of various elements lay typically 10% from the measured ones, and within 25% four times in five, though small ones can be far off."}, "notes": ["The gradients are for atoms at rest. Vzz is the tensor's principal value of largest size. A coupling is the size of eQVzz/h, for the isotope's tabulated quadrupole moment Q (Stone, IAEA, INDC(NDS)-0833, 2021). A site's number counts its element's sites in the structure's order."], "caution": "Some of these results are doubtful; see the notes after them.", "values": {"sites": {"Ti1": {"Vzz_1e21_V_per_m2": 1.83, "asymmetry": 0.74, "Vzz_axis": "at right angles to c", "isotope": "49Ti", "quadrupole_coupling_size_MHz": 10.9, "highest_NQR_line_MHz": 2.2}, "Ti2": {"Vzz_1e21_V_per_m2": -5.28, "asymmetry": 0.0, "Vzz_axis": "along c (towards a neighbouring P)", "isotope": "49Ti", "quadrupole_coupling_size_MHz": 31.5, "highest_NQR_line_MHz": 6.76}, "P": {"Vzz_1e21_V_per_m2": -0.48, "asymmetry": 0.0}}}, "structure": {"cell": {"a": 3.576, "c": 13.768}, "sites": [["Ti", "4c", 0, 0.5, 0], ["Ti", "4e", 0, 0, 0.1797], ["P", "4e", 0, 0, 0.3634]], "relaxed_in": "r²SCAN", "starting_structure": "a calculated one from the Open Quantum Materials Database"}, "ground_state": {"method": "r²SCAN", "program": "dft", "energy_above_hull_meV_per_atom": 30, "magnetic_order": "none"}, "notes_on_the_results": {"notes": ["At P, a coarser mesh of k-points may change the gradient by up to a quarter, or by 0.04 × 10²¹ V/m² where it is small.", "The remaining notes are on the crystal's structure and ground state.", "The crystal lies 30 meV per atom above another structure of this formula, one from OQMD in space group Pnma.", "Another structure of this formula, one from the Materials Project in space group P-62m, lies 17 meV per atom below the crystal."]}, "run_times": {"this_property": ["r²SCAN single point with electric field gradients (6 atoms, 4,608 k-points): 10 s on 16 vCPUs (Intel Xeon).", "r²SCAN single point with electric field gradients (6 atoms, 2,352 k-points): 23 s on 4 vCPUs (Intel Xeon).", "Together these used 4.2 vCPU-minutes."]}}